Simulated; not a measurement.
{"formula": "SrPd7Bi2P2", "space_group": "C2/m", "property": "Bader charges", "method": {"name": "r²SCAN, with Bader's analysis of the density", "program": "our DFT code", "known_error": "In our tests on over 100 crystals, our DFT code's and VASP's mean charges of an element differed by 0.01 e in the median, and by about 0.3 e at most, in perchlorates, where our DFT code's match a calculation with all the electrons."}, "notes": ["Sites are numbered by element in the order of the structure's list, and are given only where an element's atoms differ by 0.05 e or more.", "A Bader charge is not an oxidation state: in a salt it's usually smaller, and in an alloy it also counts how the atoms share the space.", "Our own script averages the atoms' charges, and gives any maximum of the density on a bond between two like atoms of a non-metal or metalloid to those atoms.", "Electrons between the atoms, as in an electride, count as an atom's unless the density has a maximum there.", "The values leave out spin–orbit coupling."], "values": {"mean_charges_e": {"Sr": 1.46, "Pd": -0.28, "Bi": 0.49, "P": -0.23}, "charges_of_unlike_sites_e": {"Pd1": -0.56, "Pd2": -0.26, "Pd3": -0.22}, "mean_basin_volumes_Å3": {"Sr": 18.9, "Pd": 19.8, "Bi": 23.9, "P": 15.4}}, "structure": {"cell": {"a": 6.599, "b": 6.049, "c": 11.834, "beta": 90.43}, "sites": [["Sr", "2a", 0, 0, 0], ["Pd", "2b", 0, 0.5, 0], ["Pd", "4i", 0.3862, 0, 0.6102], ["Pd", "8j", 0.1148, 0.2435, 0.7604], ["Bi", "4i", 0.1763, 0, 0.4016], ["P", "4i", 0.3691, 0, 0.8209]], "relaxed_in": "r²SCAN", "starting_structure": "a calculated one from the Alexandria database"}, "ground_state": {"method": "r²SCAN", "program": "our DFT code", "energy_above_hull_meV_per_atom": 101, "magnetic_order": "none"}, "run_times": {"this_property": ["Our DFT code, r²SCAN single point with Bader charges (12 atoms, 384 k-points): 33 s on 16 vCPUs (Intel Xeon)."]}}